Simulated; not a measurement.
{"formula": "SnIrS3", "space_group": "P2_1/m", "property": "optical response and colour of a metal", "method": {"name": "r²SCAN+rVV10", "program": "dft", "known_error": "In our tests on 21 metals, its reflectance near 633 nm missed the measured one by 4 percentage points in the median, but by 19 to 28 in copper, TiN and AuAl₂, and in an earlier test by 38 in VN."}, "notes": ["The spectrum is that of independent particles, without local fields or spin–orbit coupling. The free electrons' damping isn't calculated, but taken as 0.1 eV. The transitions between bands are smeared by 0.1 eV, and their lifetimes, which would smooth peaks and dips, are left out.", "A reflectance is a flat surface's at normal incidence, and the colour is that of its mirror reflection in daylight. They and ε are means over polarisations. The film is free-standing and has that mean ε, and the sunlight is AM1.5G. The sphere is far smaller than the wavelength, and a value for a range is a mean over photon energy.", "Local fields would change ε most for light polarised perpendicular to its layers.", "The lowest plasmon is taken as the first energy at which ε₁ rises through zero with an ε₂ under 2, or under 5 if that zero is sharp. The strongest peak of energy loss can lie far higher. Over 8 eV ε₁ often grazes zero, so the plasmon can be many eV wide, and another zero could have counted. Its energy hasn't been tested against measurement."], "values": {"unscreened_plasma_energy_of_free_electrons_eV": 1.54, "least_unscreened_plasma_energy_over_polarisations_eV": 1.18, "polarisation_of_plasmon_and_onset": "in the direction in which the crystal conducts best", "lowest_plasmon_eV": 20.12, "interband_onset_eV": 0.46, "reflectance_percent": {"450 nm": 37, "550 nm": 40, "633 nm": 45, "650 nm": 45}, "permittivity_at_633_nm": {"ε1": 10, "ε2": 16}, "interband_ε2": {"0.5 eV": 5.3, "0.75 eV": 6.0, "1 eV": 7.0, "1.25 eV": 10, "1.5 eV": 9.7, "2 eV": 15, "3 eV": 10, "5 eV": 9.5}, "colour_CIELAB": {"L*": 70, "a*": 5, "b*": 5, "C*": 7}, "sunlight_absorbed_by_an_opaque_piece_percent": 60, "daylight_through_a_10_nm_film_percent": 35, "width_of_hyperbolic_range_eV": 0.06, "absorption_of_a_small_sphere_in_water_um2_per_um3": {"400 to 700 nm": 12, "700 to 1350 nm": 3.0}, "mean_interband_ε2_from_800_to_2500_nm": 7.9}, "structure": {"cell": {"a": 6.396, "b": 3.649, "c": 8.635, "beta": 91.84}, "sites": [["Sn", "2e", 0.0813, 0.25, 0.2036], ["Ir", "2e", 0.4193, 0.25, 0.8257], ["S", "2e", 0.1149, 0.25, 0.6598], ["S", "2e", 0.4474, 0.25, 0.3202], ["S", "2e", 0.6986, 0.25, 0.0176]], "relaxed_in": "r²SCAN+rVV10", "starting_structure": "a calculated one from the Alexandria database"}, "ground_state": {"method": "r²SCAN+rVV10", "program": "dft", "energy_above_hull_meV_per_atom": 120, "magnetic_order": "none"}, "notes_on_the_results": {"notes": ["The free electrons' plasma energy is 1.54 eV (1.9 along b, 1.5 at 40° from c and 1.2 at 38° from a). The plasmon is given for light polarised in the direction in which the crystal conducts best. That polarisation's ε₁ first rises through zero at 0.44 eV, but with an ε₂ of 5.1 that is too damped to count as a plasmon. The lowest zero that is sharp, or has little loss, is the plasmon at 20.12 eV.", "Up to 8 eV, the mean ε₂ of the transitions between bands has local peaks of 16 at 2.0 eV, 11 at 3.6 eV and 10 at 4.8 eV. For light polarised in the direction in which the crystal conducts best, the ε₂ of the transitions between bands first reaches 1 at 0.46 eV. A clear window, in which it stays under 1 just above the plasmon, is looked for only where the plasmon lies under 5 eV.", "At 633 nm, by axis, ε is 4.5 + 20i at 17° from a, 13 + 18i along b and 13 + 9.7i at 15° from c. Depending on the polarisation, the reflectance runs from 39 to 50%, a contrast of 12 points by the unrounded values.", "The absorption of a small sphere of it in water has no strong, clear peak between 0.5 and 5 eV, but rises to 41 μm² per μm³ by 5 eV. The sphere's plasmon needs ε₁ near −3.5 and a small ε₂.", "From 0.3 eV, the lowest energy that is looked at, to 0.36 eV the crystal is hyperbolic: ε₁ is negative for one polarisation and positive for another, and in both larger in size than ε₂. The loss matters least at 0.31 eV, where ε is −16 + 11i along b and 13 + 9.3i along a. Its upper end is set by the negative ε₁, and just beyond it ε is −6.6 + 7.3i along b."]}, "run_times": {"this_property": ["r²SCAN+rVV10 single point with independent-particle optics (10 atoms, 288 k-points, 118 bands, k·p interpolation between the k-points): 25 s on 16 vCPUs (AMD EPYC)."]}}